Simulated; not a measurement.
{"formula": "K2CeYTe4", "space_group": "P2/m", "property": "Bader charges", "method": {"name": "r²SCAN+rVV10, with Bader's analysis of the density", "program": "our DFT code", "known_error": "In our tests on over 100 crystals, our DFT code's and VASP's mean charges of an element differed by 0.01 e in the median, and by about 0.3 e at most, in perchlorates, where our DFT code's match a calculation with all the electrons."}, "notes": ["A Bader charge is not an oxidation state: in a salt it's usually smaller, and in an alloy it also counts how the atoms share the space.", "Our own script averages the atoms' charges, and gives any maximum of the density on a bond between two like atoms of a non-metal or metalloid to those atoms.", "The values leave out spin–orbit coupling.", "The remaining notes are on the crystal's structure and ground state.", "r²SCAN leaves the 4f electron of trivalent Ce at the Fermi level, which can make an insulator a metal. A partly filled 4f shell has several states in r²SCAN, and a calculation can end in one that is up to 0.1 eV per atom above the lowest.", "r²SCAN+rVV10 can choose the wrong magnetic order, or give one to a crystal that really has none."], "caution": "The crystal's structure or ground state is in some doubt; see the notes after the results.", "structure": {"cell": {"a": 7.893, "b": 4.553, "c": 8.507, "beta": 107.97}, "sites": [["K", "1a", 0, 0, 0], ["K", "1e", 0.5, 0.5, 0], ["Ce", "1f", 0, 0.5, 0.5], ["Y", "1g", 0.5, 0, 0.5], ["Te", "2m", 0.2472, 0, 0.717], ["Te", "2n", 0.27, 0.5, 0.2868]], "relaxed_in": "r²SCAN+rVV10", "starting_structure": "a calculated one from the Alexandria database"}, "values": {"mean_charges_e": {"K": 0.79, "Ce": 1.71, "Y": 1.89, "Te": -1.3}, "mean_basin_volumes_Å3": {"K": 22.4, "Ce": 22.8, "Y": 16.9, "Te": 51.6}}, "ground_state": {"method": "r²SCAN+rVV10", "program": "our DFT code", "energy_above_hull_meV_per_atom": 4, "magnetic_order": "antiferromagnetic", "kind_of_order_is_decided_in_this_method": false}, "notes_on_the_results": {"notes": ["The remaining notes are on the crystal's structure and ground state.", "The magnetic order is undecided, since the lowest states are too close to rank with confidence.", "Beside the open 4f shell of trivalent Ce, the gap in r²SCAN+rVV10 usually opens at the 4f levels, and one of this size was typically a third of HSE06's in our tests."]}, "run_times": {"this_property": ["Our DFT code, r²SCAN+rVV10 single point with Bader charges (16 atoms, 72 k-points, spin-polarised): 2.5 min on 16 vCPUs (Intel Xeon)."]}}